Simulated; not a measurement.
{"formula": "ScZrZn2Ga2", "space_group": "P-3m1", "property": "plasma frequency and Fermi velocity", "method": {"name": "r²SCAN", "program": "The DFT code and BoltzTraP2 26.3.1", "known_error": "In our tests on 28 metals, its plasma frequencies missed the measured ones by 13% in the median and were mostly too high, most of all in the magnets Fe and FeSn, at 1.7 and 2.6 times the measured."}, "notes": ["BoltzTraP2 interpolated the bands from 656 irreducible k-points. The sums over the Fermi surface are at 300 K, without spin–orbit coupling. The plasma frequency is Drude's, unscreened. All electrons are taken to have one mean free path λ, which isn't calculated. Correlations that make electrons heavier are left out."], "structure": {"cell": {"a": 4.268, "c": 6.507}, "sites": [["Sc", "1a", 0, 0, 0], ["Zr", "1b", 0, 0, 0.5], ["Zn", "2d", "1/3", "2/3", 0.2459], ["Ga", "2d", "1/3", "2/3", 0.7545]], "relaxed_in": "r²SCAN", "starting_structure": "a calculated one from the Open Quantum Materials Database"}, "values": {"plasma_frequency_eV": 3.47, "rms_fermi_velocity_1e5_m_per_s": 4.49, "resistivity_times_mean_free_path_1e-16_ohm_m2": 19.5, "lowest_plasma_frequency_eV": 2.89, "highest_plasma_frequency_eV": 3.73, "resistivity_times_mean_free_path_along_best_axis_1e-16_ohm_m2": 17.3, "resistivity_times_mean_free_path_along_worst_axis_1e-16_ohm_m2": 26.0}, "ground_state": {"method": "r²SCAN", "program": "dft", "energy_above_hull_meV_per_atom": 22, "magnetic_order": "none"}, "notes_on_the_results": {"notes": ["The plasma frequency is 3.73 eV in the ab plane and 2.89 along c, with a root mean square of 3.47. On their own k-mesh, these sums have 0.39 states per eV and atom at the Fermi level.", "The resistivity times λ is 17.3 × 10⁻¹⁶ Ω m² in the ab plane and 26.0 along c, with a harmonic mean of 19.5."]}, "run_times": {"this_property": ["r²SCAN single point with band energies, 4 runs (6 atoms, 450 k-points): from 15 s (bands at 94 k-points) to 28 s (bands at 320 k-points) on 4 vCPUs (AMD EPYC), summing to 88 s.", "r²SCAN single point with band energies (6 atoms, 450 k-points, bands at 656 k-points): 8 s on 16 vCPUs (AMD EPYC).", "BoltzTraP2, band interpolation and Boltzmann transport, 3 runs (6 atoms, 5 bands): from 5 s (94 irreducible k-points) to 7 s (656 irreducible k-points) on 4 vCPUs (AMD EPYC), summing to 18 s.", "Together these used 9.2 vCPU-minutes."]}}